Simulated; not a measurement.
{"formula": "AuO", "space_group": "C2/c", "property": "Seebeck coefficient against doping and temperature", "of": {"carriers": "electrons"}, "method": {"name": "Boltzmann equation at a constant relaxation time, on HSE06's bands with spin–orbit coupling, as our own script fitted them to its levels and r²SCAN's", "program": "The DFT code and BoltzTraP2 26.3.1", "known_error": "In our tests on five undoped semimetals at 300 K, it had the wrong sign in two, and missed the measured coefficients by 8 to 79 μV/K, while it gave another, Fe₂VAl, a false gap of about 1 eV. In later tests with the DFT code on ScAs and WSi₂, whose bands overlap by over 1 eV, it had the right signs, and missed their small coefficients by up to 7 μV/K. Our only test on a doped crystal whose bands overlap by over 0.1 eV in r²SCAN was Cu₃SbSe₄, which is really a semiconductor, and there it missed measured coefficients by up to 370 μV/K."}, "notes": ["BoltzTraP2 interpolated the bands from 622 k-points that symmetry leaves distinct, and misses further points near the edges by about 1 meV.", "The undoped values hang on the gap, and the coefficient above all on the assumption that electrons and holes have the same relaxation time.", "Each mass is that of one parabolic band with as many electrons and the same conductivity or Seebeck coefficient. Those are of the electrons alone, and count the undoped crystal's own among them.", "The values without an axis are for grains of all orientations side by side. In so low a symmetry the axes are the conductivity's principal ones, which are found anew at each doping and temperature.", "While one sign of carrier conducts, the coefficient depends on how the relaxation time changes with energy, and not on its length. The second set of values has scattering in proportion to the density of states, which in doped crystals missed measurements by more, nearly always falling short, and sometimes had the wrong sign.", "Doping only moves the Fermi level in the static crystal's bands, which is crude at 10²¹ per cm³. Phonon drag and polarons are left out, and whether the crystal can be so doped or so heated isn't calculated."], "caution": "Some of these results are doubtful; see the notes after them.", "values": {"net_doping_per_cm3": [1e+18, 1e+19, 1e+20, 1e+21], "seebeck_coefficient_microvolt_per_K": {"300 K": [57, -25, -184, -44], "600 K": [33, 22, -81, -86], "900 K": [20, 15, -30, -112]}, "seebeck_coefficient_with_scattering_by_density_of_states_microvolt_per_K": {"300 K": [99, 38, -158, -29], "600 K": [44, 36, -49, -60], "900 K": [29, 26, -8, -74]}, "seebeck_coefficient_by_axis_microvolt_per_K": {"best conducting": {"300 K": [78, -5, -181, -42], "600 K": [59, 48, -61, -84], "900 K": [51, 47, 0, -108]}, "second": {"300 K": [14, -62, -187, -47], "600 K": [-31, -41, -121, -89], "900 K": [-66, -70, -101, -116]}, "third": {"300 K": [-86, -160, -203, -54], "600 K": [-73, -85, -166, -99], "900 K": [-91, -95, -132, -130]}}, "conductivity_over_relaxation_time_1e18_per_ohm_m_s": {"300 K": [1.5, 1.5, 4.3, 42], "600 K": [7.5, 7.5, 8.1, 41], "900 K": [15, 15, 15, 41]}, "conductivity_over_relaxation_time_by_axis_1e18_per_ohm_m_s": {"best conducting": {"300 K": [3.3, 3.2, 9.0, 83], "600 K": [17, 16, 17, 81], "900 K": [34, 34, 33, 81]}, "second": {"300 K": [1.0, 1.0, 3.2, 33], "600 K": [4.8, 4.8, 5.8, 33], "900 K": [9.3, 9.3, 10, 32]}, "third": {"300 K": [0.18, 0.2, 0.79, 10], "600 K": [1.1, 1.1, 1.4, 10], "900 K": [2.4, 2.4, 2.7, 10]}}, "undoped_seebeck_coefficient_microvolt_per_K": {"300 K": 65, "600 K": 35, "900 K": 20}, "undoped_seebeck_coefficient_with_scattering_by_density_of_states_microvolt_per_K": {"300 K": 104, "600 K": 45, "900 K": 29}, "undoped_seebeck_coefficient_by_axis_microvolt_per_K": {"best conducting": {"300 K": 86, "600 K": 60, "900 K": 52}, "second": {"300 K": 22, "600 K": -30, "900 K": -66}, "third": {"300 K": -77, "600 K": -72, "900 K": -90}}, "undoped_conductivity_over_relaxation_time_1e18_per_ohm_m_s": {"300 K": 1.5, "600 K": 7.5, "900 K": 15}, "undoped_conductivity_over_relaxation_time_by_axis_1e18_per_ohm_m_s": {"best conducting": {"300 K": 3.4, "600 K": 17, "900 K": 34}, "second": {"300 K": 1.0, "600 K": 4.8, "900 K": 9.3}, "third": {"300 K": 0.18, "600 K": 1.1, "900 K": 2.4}}, "undoped_carriers_of_each_sign_per_cm3": {"300 K": 1.4e+19, "600 K": 7.3e+19, "900 K": 1.6e+20}, "fermi_level_above_the_conduction_band_bottom_eV": {"300 K": [-0.05, -0.04, 0.01, 0.19], "600 K": [-0.05, -0.05, -0.01, 0.18], "900 K": [-0.05, -0.05, -0.02, 0.16]}, "conductivity_mass_in_electron_masses": {"300 K": [0.68, 0.68, 0.67, 0.67], "600 K": [0.67, 0.67, 0.66, 0.68], "900 K": [0.68, 0.68, 0.68, 0.71]}, "seebeck_mass_in_electron_masses": {"300 K": [2.2, 2.2, 2.1, 1.5], "600 K": [1.8, 1.8, 1.8, 1.5], "900 K": [1.7, 1.7, 1.6, 1.5]}, "highest_power_factor_over_relaxation_time_1e10_W_per_m_K2_s": {"300 K": 17, "600 K": 34, "900 K": 51}, "doping_at_that_power_factor_per_cm3": {"300 K": 2e+20, "600 K": 6e+20, "900 K": 1e+21}, "seebeck_coefficient_at_that_power_factor_microvolt_per_K": {"300 K": -139, "600 K": -116, "900 K": -112}, "gap_of_these_bands_eV": 0.08}, "structure": {"cell": {"a": 13.022, "b": 3.833, "c": 5.607, "beta": 113.69}, "sites": [["Au", "4a", 0, 0, 0], ["Au", "4c", 0.25, 0.25, 0], ["O", "8f", 0.1661, 0.0949, 0.627]], "relaxed_in": "r²SCAN", "starting_structure": "a calculated one from the Open Quantum Materials Database"}, "ground_state": {"method": "r²SCAN", "program": "dft", "energy_above_hull_meV_per_atom": 4, "magnetic_order": "none"}, "notes_on_the_results": {"notes": ["The bands are r²SCAN's, corrected by a fit to HSE06's own levels at 59 k-points. Near the edges the fit misses a point that is left out of it by about 7 meV, on average.", "The bands have a gap of 0.08 eV, against an overlap of 0.19 eV in r²SCAN with spin–orbit coupling. A narrow gap or an overlap can change much with the method, and these results with it. HSE06 was made self-consistent on a thin k-mesh, which can widen a narrow gap by about 0.05 eV.", "Within 0.3 eV of their bottom, the conduction bands have minima at a point near k = (0.18, 0.11, −0.28) (2 valleys). Here k is in the reciprocal axes of the conventional cell. Valleys with a barrier of under 15 meV between them count as one.", "If the real crystal has a gap, even HSE06 may leave it too narrow or closed, since the structure was relaxed without one, which can move the bonds that set it.", "The undoped crystal's own electrons and holes change the coefficient by 10 μV/K or more up to 10²⁰ per cm³ at 300 K, up to 10²⁰ at 600 K and up to 10²¹ at 900 K, and the second set's often at heavier doping and lower temperature too. Those values, of which some even have their sign reversed, hang on the gap, and on giving electrons and holes the same relaxation time.", "The highest power factor is sought among the dopings of 10¹⁷ to 10²¹ per cm³ that give the coefficient the carriers' own sign, and leave the Fermi level within 0.5 eV of the gap. At 900 K it is still rising at one of those limits.", "The remaining notes are on the crystal's structure and ground state.", "The ground state's bands, in r²SCAN, touch or overlap only slightly, and that functional can close a real gap."]}, "run_times": {"this_property": ["r²SCAN+SOC single point with band energies, 9 runs (8 atoms, 432 k-points): from 17 s (bands at 53 k-points) to 60 s (bands at 111 k-points) on 16 vCPUs, summing to 4.6 min.", "Gaussian-process model of a hybrid's correction to the bands, 4 runs: 1 s each on 4 vCPUs (Intel Xeon), summing to 4 s.", "HSE06+SOC single point with band energies, 3 runs (8 atoms, 36 k-points, light settings): from 33 s (bands at 18 k-points) to 47 s (bands at 14 k-points) on 16 vCPUs (AMD EPYC), summing to 2.0 min.", "BoltzTraP2, band interpolation and Boltzmann transport (8 atoms, 3 bands, 622 irreducible k-points): 7 s on 4 vCPUs (Intel Xeon).", "BoltzTraP2, band interpolation and search for valleys (8 atoms, 3 bands, 622 irreducible k-points): 6 s on 4 vCPUs (Intel Xeon).", "Together these used 1.8 vCPU-hours."]}}